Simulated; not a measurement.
{"material": "amorphous As₁₉Se₄₇Te₃₄", "nominal_atomic_percent": {"As": 19.0, "Se": 47.0, "Te": 34.0}, "how_its_cells_were_made": "A learned potential (a NEP) cooled 6 melts of about 100 atoms (starting temperature 1200 K) at 0.7 K/ps, under 0.3 GPa, and another, PET-MAD, annealed them. VASP, in r²SCAN+rVV10 without spin, then relaxed each glass's atoms and volume at 0 K. The melts were cooled under a load, which was chosen to bring six trial glasses near their measured densities. So fast a quench leaves more disorder than a real glass has, and the composition may really crystallise or unmix.", "cell": "Number 5 of 6. One cell's values scatter about the glass's.", "atoms_in_the_cell": {"As": 18, "Se": 46, "Te": 33}, "structure": {"method": "A learned potential's quench, last relaxed in r²SCAN+rVV10 by our DFT code.", "cubic_cell_side_angstrom": 14.622, "positions_angstrom": {"As": [[13.29, 5.75, 0.21], [4.97, 2.04, 3.44], [0.66, 1.51, 4.22], [3.62, 8.8, 2.55], [11.89, 8.34, 2.68], [13.11, 0.05, 1.46], [10.35, 6.32, 13.08], [9.8, 3.18, 11.57], [8.66, 10.04, 4.25], [3.62, 5.23, 3.88], [7.25, 11.31, 7.02], [13.1, 0.88, 12.36], [12.15, 2.84, 4.66], [10.97, 12.24, 11.14], [4.44, 1.06, 7.56], [1.56, 14.14, 12.62], [13.98, 12.19, 4.85], [2.69, 1.15, 9.41]], "Se": [[7.51, 12.15, 4.73], [8.53, 9.35, 6.61], [13.27, 12.77, 10.59], [6.64, 3.79, 3.27], [9.87, 12.75, 8.99], [12.72, 2.88, 8.94], [0.82, 0.09, 2.27], [6.68, 14.44, 10.1], [5.22, 1.0, 1.29], [3.11, 6.5, 1.9], [0.43, 10.15, 4.04], [1.55, 9.49, 6.08], [3.15, 13.44, 14.33], [2.68, 9.52, 0.45], [13.15, 0.72, 5.17], [7.16, 10.81, 9.95], [10.95, 1.07, 11.33], [8.42, 5.34, 5.8], [8.64, 10.97, 1.41], [3.31, 2.97, 6.67], [6.76, 8.58, 4.03], [13.3, 13.06, 14.32], [10.91, 9.86, 11.1], [7.72, 3.82, 14.06], [2.97, 5.06, 9.87], [14.11, 3.44, 3.34], [0.97, 5.78, 13.95], [5.83, 7.42, 9.04], [12.33, 7.56, 13.59], [9.83, 7.56, 1.73], [4.98, 10.4, 6.97], [3.35, 14.03, 11.0], [13.57, 6.68, 8.18], [3.61, 14.08, 5.92], [5.77, 13.5, 2.06], [10.58, 2.14, 2.88], [3.01, 3.23, 2.64], [13.18, 1.98, 14.51], [1.68, 5.7, 5.27], [11.15, 7.58, 4.87], [5.89, 9.06, 1.85], [9.71, 7.29, 9.06], [0.86, 0.06, 8.32], [11.48, 4.92, 11.44], [13.71, 6.75, 2.35], [8.88, 3.12, 9.32]], "Te": [[13.57, 8.05, 6.0], [10.41, 5.51, 7.37], [7.71, 6.48, 10.39], [14.49, 2.67, 10.99], [8.21, 13.41, 1.14], [0.89, 10.31, 12.16], [14.38, 10.72, 9.59], [4.41, 2.41, 12.6], [12.79, 10.83, 1.06], [0.54, 6.1, 11.48], [9.36, 1.22, 6.65], [11.7, 13.8, 7.63], [11.8, 12.1, 3.25], [2.29, 8.25, 11.04], [4.8, 5.12, 7.92], [7.02, 9.56, 12.24], [6.59, 2.32, 10.3], [6.32, 5.11, 1.05], [10.27, 4.16, 0.11], [7.3, 3.1, 6.44], [5.52, 11.78, 13.22], [2.08, 12.65, 7.4], [1.74, 2.11, 13.46], [2.06, 11.85, 1.36], [4.38, 5.08, 11.99], [9.56, 10.14, 13.38], [4.62, 11.42, 9.28], [9.22, 0.22, 4.08], [14.36, 4.25, 7.6], [12.55, 11.2, 6.86], [3.26, 7.31, 6.44], [9.88, 5.15, 2.71], [7.28, 13.78, 12.64]]}}, "density": {"method": "The volume that VASP's r²SCAN+rVV10 gave after the learned potential's quench.", "known_error": "It was about 4% under the measured density in 32 chalcogenide glasses and films.", "g_per_cm3": 4.88}, "thermal_conductivity": {"method": "Calculated by the harmonic theory of Allen and Feldman, in r²SCAN+rVV10 without spin, by our plane-wave PAW DFT code. That relaxed the cell's atoms again at its volume, to 0.003 eV/Å, and found its force constants by perturbation theory, at 300 eV and Γ. They were interpolated to 4×4×4 wavevectors, with the long-ranged forces of the Born charges. A mode's diffusivity sums its couplings to the others by the heat flux, and we gave that sum's delta function a Gaussian's standard deviation of 0.32 meV, which is four spacings of the lower half of the modes. The modes have Bose–Einstein statistics, and the structure is frozen at every temperature. Anharmonicity, the long free paths of sound waves, any electrons' heat and a film's interfaces are left out.", "known_error": "It usually reads low, and it failed its check on changes. For about 35 chalcogenide glasses and films at room temperature, it gave a median of about 0.75 of the measured value, and 0.6 to 1.15 for eight in ten. Most bulk selenides read about 0.7, as did Ge₂Sb₂Te₅, the best-measured film, while one laboratory's films and two Te-rich glasses mostly read high. It followed the changes among bulk Ge–Ga–Se glasses, but among like tellurides it did worse than assuming none. Other temperatures are unchecked, and many such glasses soften or crystallise below 600 K.", "cautions": ["Some of these results are doubtful; see the notes after them."], "at_300_k_w_per_m_k": 0.137, "along_x_y_and_z_at_300_k_w_per_m_k": [0.119, 0.144, 0.146], "by_temperature_w_per_m_k": {"100 K": 0.128, "150 K": 0.133, "200 K": 0.135, "250 K": 0.136, "300 K": 0.137, "400 K": 0.137, "500 K": 0.138, "600 K": 0.138}, "notes_on_the_results": {"cautions": ["In this cell, some interpolated modes away from Γ are imaginary, and are left out."]}}, "dielectric_response": {"method": "Perturbation theory in r²SCAN+rVV10 by our DFT code, on one shifted k-point, with the ions' part from the harmonic modes at Γ. One soft mode can dominate that part in a cell.", "known_error": "These weren't checked against measurements, and defect levels in a quenched cell's gap can inflate them. In 99 chalcogenide cells the electronic constant was a median 6% above that of a method in VASP, and the static one 9%. In this cell, the program warned that the k-points may be too few for this response.", "electronic_dielectric_constant": 12.2, "static_dielectric_constant": 23.6, "mean_born_charges_e": {"As": 1.69, "Se": -1.15, "Te": 0.67}}, "run_times": ["r²SCAN+rVV10 relaxation, perturbation theory with a field and Allen–Feldman sums in our DFT code (97 atoms): 1,135 s on 16 vCPUs (AMD EPYC)."]}